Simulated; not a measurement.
{"formula": "Ca5CuAg2", "space_group": "Pbam", "property": "orbital make-up of the electronic states", "method": {"name": "r²SCAN, with Löwdin's projections of the states", "program": "our DFT code", "known_error": "In our tests on 61 crystals, our DFT code and VASP agreed within 0.05 eV on a centre and 1 point on a share nine times in ten, but another choice of orbitals often changes a share by 10 to 60% of itself, and typically moves a centre by 0.1 eV, or by 0.3 for an early metal's d and 0.7 for a metal's p."}, "notes": ["Our DFT code projects the states on free atoms' orbitals, made orthogonal by Löwdin's method, and our own script averages over energy, so counts and shares are approximate.", "A shell's centre is the mean energy of the middle 80% of its filled states, over all its element's atoms, and its marks are the means around their 10% and 90% points. Its count includes its share of the bonds, so a formally empty shell has one too.", "Energies are from the Fermi level, and states are counted down to −12 eV. A shell may have gaps between its marks, so its centre is a mean and needn't be a level. Weight in a distant band can pull a mark far out, and the centre too.", "Densities of states are of both spins, and are converged to about 5%, except beside narrow peaks and in dips. Those at the Fermi level are averaged over about 0.1 eV, so beside a steep edge they take in its tail.", "The empty d shell of Ca is projected on for the shares, and not for the counts.", "The d shell of Ca is wide enough to take in part of the neighbours' states, so its weight at the Fermi level can be too high."], "caution": "Some of these results are doubtful; see the notes after them.", "values": {"filled_shells": {"Cu 3d": {"electrons_per_atom": 9.9, "centre_eV": -3.16, "lower_mark_eV": -3.3, "upper_mark_eV": -3.0}, "Ag 4d": {"electrons_per_atom": 9.9, "centre_eV": -5.02, "lower_mark_eV": -5.1, "upper_mark_eV": -4.9}}, "states_at_the_fermi_level_per_eV_per_atom": 0.59, "mean_states_per_eV_per_atom_in_ranges_from_the_fermi_level": {"−1.5 to 0 eV": 0.49, "−0.3 to 0 eV": 0.58, "0 to 0.3 eV": 0.71, "0 to 1.5 eV": 0.95}, "shares_at_the_fermi_level_percent": {"Ca 3d": 52, "Ag 4d": 1, "Cu 3d": 1, "the rest": 47}, "states_at_the_fermi_level_per_eV_per_atom_of_its_element": {"Ca 3d": 0.49, "Cu 3d": 0.028, "Ag 4d": 0.021}}, "structure": {"cell": {"a": 8.108, "b": 12.801, "c": 4.506}, "sites": [["Ca", "2a", 0, 0, 0], ["Ca", "4g", 0.1555, 0.298, 0], ["Ca", "4h", 0.1798, 0.5858, 0.5], ["Cu", "2c", 0, 0.5, 0], ["Ag", "4h", 0.0567, 0.8311, 0.5]], "relaxed_in": "r²SCAN", "starting_structure": "a calculated one from the Alexandria database"}, "ground_state": {"method": "r²SCAN", "program": "our DFT code", "energy_above_hull_meV_per_atom": 57, "magnetic_order": "none"}, "notes_on_the_results": {"notes": ["Within 1.5 eV of the Fermi level the density of states, per eV and atom and averaged over about 0.1 eV, is highest (1.34) at +1.10 eV. Within 1.5 eV of the Fermi level it is lowest (0.38) at −1.15 eV.", "The rest of the states lies in shells that aren't named, such as most elements' outer s, or in no orbital, as between the atoms. At the Fermi level it is so large that the named shells are a poor description. Most metals' empty p shells aren't projected on, so their neighbours' counts and shares take in part of that weight."]}, "run_times": {"this_property": ["Our DFT code, r²SCAN single point with density of states, 2 runs (16 atoms, 120 k-points, 600-point k-mesh for the density of states): 49 to 55 s each on 16 vCPUs (AMD EPYC).", "Of these, the runs added for the analysis of the shells (methods run: r²SCAN) used 13 vCPU-minutes.", "Of these, the runs added for the analysis of the Fermi level (methods run: r²SCAN) used 15 vCPU-minutes.", "A calculation may also rest on runs that weren't added for it."]}}